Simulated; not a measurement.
{"formula": "CaAgAu3", "space_group": "Cmcm", "property": "Mössbauer parameters", "of": {"nucleus": "197Au"}, "method": {"name": "r²SCAN", "program": "dft", "known_error": "Those of linear gold(I) were 11 to 38% too small, and those of square-planar gold(III) up to 1.9 mm/s off, most of all where the measured one is near zero."}, "notes": ["Spin–orbit coupling is left out, which can move the gradients at and beside Au. In our tests it moved some heavy elements' by next to nothing, and Bi's in Bi₂Se₃ by over half.", "The line was fitted to shifts from −1.47 to +2.45 mm/s, so one outside that range may be further off."], "structure": {"cell": {"a": 5.611, "b": 13.665, "c": 5.464}, "sites": [["Ca", "4c", 0, 0.3848, 0.25], ["Ag", "4a", 0, 0, 0], ["Au", "4c", 0, 0.819, 0.25], ["Au", "8g", 0.2484, 0.6454, 0.25]], "relaxed_in": "r²SCAN", "starting_structure": "a calculated one from the Alexandria database"}, "values": {"sites": {"Au1": {"isomer_shift_mm_per_s": null, "quadrupole_splitting_mm_per_s": 3.53, "Vzz_1e21_V_per_m2": 31.6, "asymmetry": 0.58, "Vzz_axis": "along a"}, "Au2": {"isomer_shift_mm_per_s": null, "quadrupole_splitting_mm_per_s": -2.73, "Vzz_1e21_V_per_m2": -25.8, "asymmetry": 0.01, "Vzz_axis": "at 36° to its shortest bond (to Au)"}}}, "ground_state": {"method": "r²SCAN", "program": "dft", "energy_above_hull_meV_per_atom": 66, "magnetic_order": "none"}, "notes_on_the_results": {"notes": ["The parameters are for atoms at rest. Velocities are for the γ ray of 77.3 keV. The splitting has the sign of eQVzz, for the ground level's tabulated quadrupole moment Q of +547 mb (Stone, IAEA, INDC(NDS)-0833, 2021). A site's number counts its element's sites in the structure's order.", "At Au1 the isomer shift comes out as +3.16 mm/s.", "At Au2 the isomer shift comes out as +2.74 mm/s.", "By Löwdin's projections in the DFT code, Au1's d orbitals hold 9.75 electrons, and dxy + dx²−y² − (dxz + dyz)/2 − dz² is +0.03, with z along the axis of Vzz; Au2's d orbitals hold 9.74 electrons, and dxy + dx²−y² − (dxz + dyz)/2 − dz² is +0.04, with z along the axis of Vzz. These counts move charge from anions to cations, so they compare only between sites with like neighbours, and to about 0.03 electron. A positive imbalance makes Vzz more positive, but uneven p orbitals, which aren't counted, often outweigh it.", "The isomer shift is against a source in Pt, from the density at the nucleus by a straight line that is fitted to the measured shifts of 12 sites. It misses those by nearly a fifth of their range, so the shift isn't given as a value."]}, "run_times": {"this_property": ["r²SCAN single point with electric field gradients (10 atoms, 1,944 k-points): 31 s on 16 vCPUs (Intel Xeon).", "r²SCAN single point with electric field gradients on a coarser k-mesh as a check (10 atoms, 864 k-points): 87 s on 4 vCPUs (Intel Xeon).", "r²SCAN single point (10 atoms, 480 k-points): 91 s on 4 vCPUs (Intel Xeon).", "Together these used 20 vCPU-minutes."]}}